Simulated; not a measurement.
{"formula": "Y3MnRh8", "space_group": "R3m", "property": "orbital make-up of the electronic states", "method": {"name": "r²SCAN, with Löwdin's projections of the states", "program": "our DFT code", "known_error": "In our tests on 61 crystals, our DFT code and VASP agreed within 0.05 eV on a centre and 1 point on a share nine times in ten, but another choice of orbitals often changes a share by 10 to 60% of itself, and typically moves a centre by 0.1 eV, or by 0.3 for an early metal's d and 0.7 for a metal's p."}, "notes": ["Our DFT code projects the states on free atoms' orbitals, made orthogonal by Löwdin's method, and our own script averages over energy, so counts and shares are approximate.", "A shell's centre is the mean energy of the middle 80% of its filled states, over all its element's atoms, and its marks are the means around their 10% and 90% points. Its count includes its share of the bonds, so a formally empty shell has one too.", "Energies are from the Fermi level, and states are counted down to −12 eV, or −17 for Y 4d. A shell may have gaps between its marks, so its centre is a mean and needn't be a level. Weight in a distant band can pull a mark far out, and the centre too.", "Densities of states are of both spins, and are converged to about 5%, except beside narrow peaks and in dips. Those at the Fermi level are averaged over about 0.1 eV, so beside a steep edge they take in its tail.", "The rest of the states lies in shells that aren't named, such as most elements' outer s, or in no orbital, as between the atoms. Most metals' empty p shells aren't projected on, so their neighbours' counts and shares take in part of that weight.", "The d shell of Y is wide enough to take in part of the neighbours' states, so its weight in the filled states and at the Fermi level can be too high.", "The remaining notes are on the crystal's structure and ground state.", "r²SCAN can give a metal moments that are too large, or that the real one lacks, and can choose the wrong order."], "caution": "The crystal's structure or ground state is in some doubt; see the notes after the results.", "values": {"filled_shells": {"Y 4d": {"electrons_per_atom": 2.0, "centre_eV": -2.59, "lower_mark_eV": -4.5, "upper_mark_eV": -0.8}, "Mn 3d": {"electrons_per_atom": 5.4, "centre_eV": -3.56, "lower_mark_eV": -4.5, "upper_mark_eV": -1.8}, "Rh 4d": {"electrons_per_atom": 8.3, "centre_eV": -2.57, "lower_mark_eV": -4.5, "upper_mark_eV": -0.6}}, "states_at_the_fermi_level_per_eV_per_atom": 0.57, "mean_states_per_eV_per_atom_in_ranges_from_the_fermi_level": {"−1.5 to 0 eV": 1.24, "−0.3 to 0 eV": 0.79, "0 to 0.3 eV": 0.6, "0 to 1.5 eV": 0.66}, "shares_at_the_fermi_level_percent": {"Rh 4d": 76, "Y 4d": 14, "Mn 3d": 2, "the rest": 9}, "states_at_the_fermi_level_per_eV_per_atom_of_its_element": {"Y 4d": 0.31, "Mn 3d": 0.11, "Rh 4d": 0.64}}, "structure": {"cell": {"a": 5.252, "c": 25.719}, "sites": [["Y", "3a", 0, 0, 0], ["Y", "3a", 0, 0, 0.1282], ["Y", "3a", 0, 0, 0.5099], ["Mn", "3a", 0, 0, 0.6329], ["Rh", "3a", 0, 0, 0.3161], ["Rh", "3a", 0, 0, 0.8163], ["Rh", "9b", 0.1671, 0.8329, 0.3987], ["Rh", "9b", 0.167, 0.833, 0.9008]], "relaxed_in": "r²SCAN", "starting_structure": "a calculated one from the Alexandria database"}, "ground_state": {"method": "r²SCAN", "program": "our DFT code", "energy_above_hull_meV_per_atom": 37, "magnetic_order": "antiferromagnetic"}, "notes_on_the_results": {"notes": ["Within 1.5 eV of the Fermi level the density of states, per eV and atom and averaged over about 0.1 eV, is highest (2.01) at −0.90 eV. Within 1.5 eV of the Fermi level it is lowest (0.53) at the upper end of that range.", "The remaining notes are on the crystal's structure and ground state.", "A non-collinear magnetic order, of which none was calculated, is likely to be lower.", "In its magnetic order, a distortion shifts atoms by up to 0.01 Å, which is averaged out in the structure that is given."]}, "run_times": {"this_property": ["Our DFT code, r²SCAN single point with density of states (24 atoms, 196 k-points, 1,352-point k-mesh for the density of states, spin-polarised): 24 min on 16 vCPUs (Intel Xeon)."]}}